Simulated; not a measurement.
{"title": "Diffusion of Ag through IrAl, by Al vacancies", "series": ["Ag in intermetallic compounds, on a host atom's site", "Guests in IrAl, on the Al site"], "method": "Plane-wave PAW DFT in our DFT code, in a neutral periodic cell of the ideal crystal, of fixed size, at 0 K, with no zero-point energy or spin–orbit coupling. The learned potential PET-OMat-S 1.0 proposed starting structures, and gives none of the values. r²SCAN relaxed them with quicker settings: a 2×2×2 k-mesh, a smearing of 0.2 eV, coarser grids, larger cores for a host's late metals, and plane waves that fade out around 390 eV. r²SCAN's energies are single points at those structures, on a 5×5×5 mesh (interpolated from a coarser one) with that cutoff at 570 eV and a search for lower electronic and magnetic states, and are extrapolated from a smearing of 0.1 eV to none. PBEsol, RPBE and optB86b-vdW gave single points on the coarse mesh, with spin only where r²SCAN has moments and with those structures stretched to each one's own lattice, and take r²SCAN's correction for the mesh.", "search": "The potential found 11 forms and tried 85 paths between them. r²SCAN then made 11 relaxations, screened the saddles that could matter by single points, and made 2 climbing-image elastic bands, from bent starts. No saddle's vibrations were calculated. The search allows one vacancy, within 5.4 Å of the guest, and at most one host atom on a wrong site, so it leaves out clusters of vacancies. This is diffusion through the perfect lattice, while in a real film grain boundaries are often much faster.", "definitions": "The migration barrier is the highest saddle of the lowest path found on which the guest can travel without end, over the defect's lowest form. The pair has to travel as a whole, so the vacancy must also get round the guest, or leave it and come back. A binding energy is positive where the two attract. The activation energies are the highest saddle over the lone guest on its site, with and without the cost of making the vacancy, and hold at low temperature while few guests are paired. But where a vacancy costs less than the binding energy, most guests on these sites are paired in equilibrium, so the one with equilibrium vacancies counts from the pair, and equals the migration barrier. Clusters aren't allowed for. A guest that prefers another sort of site has to pay that difference too. A removed host atom joins its own pure element (face-centred cubic Ir; face-centred cubic Al), so energies for different sites aren't for one equilibrium. A relaxation volume is by how much the defect would swell a free crystal, and directions are on the conventional cell's three axes.", "known_errors": "Against measurements, the main method's activation energies with equilibrium vacancies, taken at a pure element's chemical potential or midway between the two and not at these records' narrower limits, were 51% off on average (2.25 eV, and at worst 101% too high, for Mo in MoSi₂) for 10 cases in TiC, ZrC, NbC, NiAl, MoSi₂, TiSi₂, CoSi₂ and TiN, and 9 were too high. That misses our mark for the values. The other functionals erred alike. The cell's size and the search's limits explain a part. The rest, which wasn't tested, is probably that real samples are off stoichiometry, and diffuse by clusters of defects or along boundaries. So diffusion in a real film may be many decades faster. The barrier wasn't checked apart from the other terms. In tests, a final mesh 1.6 times as dense moved 9 barriers by 0.01 eV on average (0.4% of their size, and 0.03 eV at most), and 21 vacancies' formation energies by 0.03 eV on average (1.4% of their size, and 0.13 eV at most). Cells of twice the size moved 14 barriers by 0.09 eV on average (3.0% of their size, and 0.39 eV at most), and 12 vacancies' formation energies by 0.07 eV on average (2.3% of their size, and 0.29 eV at most). VASP in our DFT code's place moved 7 barriers by 0.01 eV on average (0.3% of their size, and 0.02 eV at most), and 4 vacancies' formation energies by 0.01 eV on average (0.3% of their size, and 0.02 eV at most). The search can miss a lower path or form. Of 53 routes that a test searched again, twice as hard and with other potentials, 4 ended with a saddle or a resting form over 0.1 eV lower, and 2 with one that much higher, by up to 23% of the barrier. Binding energies are less sure in proportion. The denser mesh moved 7 of them by 0.03 eV on average (9% of their size, and 0.06 eV at most), and the larger cells moved 10 by 0.04 eV (10%, and 0.14 eV at most).", "doubts": ["Some of these results are doubtful; see the notes after them."], "host": {"name": "IrAl", "structure": "CsCl type", "space_group": "Pm-3m (221)", "r²SCAN lattice constants, Å": [2.994, 2.994, 2.994], "r²SCAN bulk modulus, GPa": 250, "supercell": "108 sites, at least 12.7 Å from their images", "formation energy, eV per atom": {"r²SCAN": -1.04, "PBEsol": -0.93, "RPBE": -0.92, "optB86b-vdW": -0.93}, "r²SCAN mean Bader charges, e": {"Ir": -2.33, "Al": 2.33}}, "values": {"migration barrier, eV": {"r²SCAN": 2.63, "PBEsol": 2.65, "RPBE": 2.33, "optB86b-vdW": 2.47}, "vacancy's formation energy, eV": {"against pure Al": {"r²SCAN": 1.37, "PBEsol": 1.52, "RPBE": 1.24, "optB86b-vdW": 1.32}}, "binding energy of the lowest pair, eV": {"r²SCAN": -0.27, "PBEsol": -0.23, "RPBE": -0.23, "optB86b-vdW": -0.23}, "activation energy at a fixed concentration of vacancies, eV": {"r²SCAN": 2.9, "PBEsol": 2.88, "RPBE": 2.56, "optB86b-vdW": 2.7}, "r²SCAN binding energy of a pair 5.19 Å apart, eV": -0.31, "the path's highest hop that moves the guest": {"in which": "the guest moves 2.87 Å", "its top over the lowest pair, eV": {"r²SCAN": 2.63, "PBEsol": 2.65, "RPBE": 2.33, "optB86b-vdW": 2.47}}, "directions": "That barrier is for travel in all three dimensions.", "agreement": "r²SCAN, PBEsol, RPBE and optB86b-vdW put the migration barrier from 2.33 to 2.65 eV, a spread of 12% of r²SCAN's value."}, "rates": {"about": "Each is log₁₀ of a rate in s⁻¹, as ν exp(−E/kT) with that functional's energy. ν is 3.6 THz, the frequency in a sine-shaped well of the limiting hop's r²SCAN height, length and mass. That leaves out the entropy and the number of equivalent hops, which can add two or more decades, and an error of 0.1 eV is 0.75 decades at 400 °C.", "one pair's passages over the highest saddle": {"100 °C": {"r²SCAN": -22.9, "PBEsol": -23.3, "RPBE": -18.9, "optB86b-vdW": -20.8}, "400 °C": {"r²SCAN": -7.1, "PBEsol": -7.3, "RPBE": -4.9, "optB86b-vdW": -5.9}, "800 °C": {"r²SCAN": 0.2, "PBEsol": 0.1, "RPBE": 1.6, "optB86b-vdW": 1.0}}}, "the lowest form, in r²SCAN": {"form": "The guest is on a site of Al, 0.0 Å from its centre. Empty site: Al (4.2 Å from the guest).", "guest's nearest atoms' distances, Å": {"Ir": [2.68, 2.68, 2.69, 2.69, 2.69, 2.69, 2.69, 2.69], "Al": [2.94, 2.94, 2.96, 2.96, 2.97, 2.97]}, "guest's Bader charge, e": 0.05, "guest's Bader volume, Å³": 13.1, "guest's moment, μB": 0.0, "relaxation volume, Å³": -2.6, "atoms around the guest (x y z from it, Å)": "Ir 1.55 1.54 1.55; Ir 1.55 -1.54 1.55; Ir -1.56 1.54 1.56; Ir -1.56 -1.54 1.56; Ir -1.55 1.55 -1.56; Ir 1.55 -1.54 -1.56; Ir -1.55 -1.55 -1.56; Ir 1.55 1.54 -1.56; Al 0.02 2.94 0.02; Al 0.02 -2.94 0.02; Al -2.96 0.00 0.00; Al 0.00 0.00 -2.96; Al 2.96 0.00 0.06; Al 0.06 0.00 2.96"}, "the highest saddle, in r²SCAN": {"on a hop in which": "the guest moves 2.87 Å", "guest's nearest atoms' distances, Å": {"Ir": [2.44, 2.45, 2.45, 2.45]}, "guest's Bader charge, e": 0.09, "guest's Bader volume, Å³": 15.8, "guest's moment, μB": 0.0, "relaxation volume, Å³": 5.8, "atoms around the guest (x y z from it, Å)": "Ir 0.00 1.73 1.73; Ir 0.00 1.72 -1.74; Ir 0.00 -1.74 1.72; Ir 0.00 -1.73 -1.73; Al -1.46 -0.01 2.94; Al 1.46 -0.01 2.94; Al 1.47 2.94 -0.01; Al -1.47 2.94 -0.01; Al -1.46 -0.01 -2.95; Al 1.47 -0.01 -2.95; Al 1.47 -2.95 -0.01; Al -1.47 -2.95 -0.01"}, "path": {"about": "Energies here are r²SCAN's with the quicker settings, over form A, which is the lowest with the final ones. These hops can be repeated without end, and each round advances the guest by 2.12 Å along [1 0 -1] on average.", "forms": {"A": {"energy, eV": 0.0, "form": "The guest is on a site of Al, 0.0 Å from its centre. Empty site: Al (4.2 Å from the guest)."}, "B": {"energy, eV": 0.15, "form": "The guest is on a site of Al, 0.06 Å from its centre. Empty site: Al (2.9 Å from the guest)."}}, "hops": [{"from": "A", "to": "B", "in which": "an atom of Al moves 2.86 Å", "top, eV": 2.29}, {"from": "B", "to": "B", "in which": "the guest moves 2.87 Å", "top, eV": 2.58}, {"from": "B", "to": "A", "in which": "an atom of Al moves 2.86 Å", "top, eV": 2.29}]}, "notes_on_the_results": {"doubts": ["In r²SCAN this ideal crystal would gain by forming vacancies at any chemical potentials, so a real one probably differs from it, and nothing is given for an equilibrium.", "In r²SCAN the guest and a vacancy on the Al sites still repel by 0.31 eV when 5.19 Å apart. If that comes from the cell's size, that site's solution, binding and activation energies are off by up to as much."]}, "run_times": ["r²SCAN relaxation of the perfect supercell, in our DFT code (108 atoms): 48 s on 16 vCPUs (AMD EPYC).", "r²SCAN single points at the full cutoff, on the fine mesh with a search for lower electronic states, and on the coarse mesh, in our DFT code, 7 runs (107 to 108 atoms): 36 to 47 s each on one H100.", "single points in PBEsol, RPBE, optB86b-vdW, in our DFT code, 4 runs (107 to 108 atoms): 11 to 33 s each on one H100.", "relaxations of a reference crystal or molecule in each functional, in our DFT code, 8 runs (1 to 2 atoms): 6 to 28 s each on 8 vCPUs (AMD EPYC, Intel Xeon).", "a search for forms and paths with the learned potential PET-OMat-S 1.0, which only proposes structures (107 atoms): 715 s on 8 vCPUs (Intel Xeon).", "a stretch of the search for the lowest path, which is many r²SCAN relaxations and elastic bands, in our DFT code (107 atoms): 50 s on one H100.", "a search for single sites' forms with the learned potential PET-OMat-S 1.0, which only proposes structures, 2 runs (107 to 108 atoms): 42 to 178 s each on 4 vCPUs (AMD EPYC, Intel Xeon).", "r²SCAN relaxations of one site, in our DFT code, 2 runs (107 to 108 atoms): 59 to 69 s each on 8 vCPUs (AMD EPYC, AMD EPYC 9755)."]}